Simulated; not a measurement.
{"formula": "Ba2AgIn3Al4", "space_group": "P-4m2", "property": "Bader charges", "method": {"name": "r²SCAN, with Bader's analysis of the density", "program": "our DFT code", "known_error": "In our tests on over 100 crystals, our DFT code's and VASP's mean charges of an element differed by 0.01 e in the median, and by about 0.3 e at most, in perchlorates, where our DFT code's match a calculation with all the electrons."}, "notes": ["Sites are numbered by element in the order of the structure's list, and are given only where an element's atoms differ by 0.05 e or more.", "A Bader charge is not an oxidation state: in a salt it's usually smaller, and in an alloy it also counts how the atoms share the space.", "Our own script averages the atoms' charges, and gives any maximum of the density on a bond between two like atoms of a non-metal or metalloid to those atoms.", "Electrons between the atoms, as in an electride, count as an atom's unless the density has a maximum there."], "values": {"mean_charges_e": {"Ba": 1.21, "Ag": -0.93, "In": -1.01, "Al": 0.39}, "charges_of_unlike_sites_e": {"In1": -0.76, "In2": -1.14, "Al1": 0.32, "Al2": 0.32, "Al3": 0.46}, "mean_basin_volumes_Å3": {"Ba": 27.8, "Ag": 27.8, "In": 32.0, "Al": 19.6}}, "structure": {"cell": {"a": 4.703, "c": 11.664}, "sites": [["Ba", "2g", 0, 0.5, 0.249], ["Ag", "1a", 0, 0, 0], ["In", "1b", 0.5, 0.5, 0], ["In", "2g", 0, 0.5, 0.6354], ["Al", "1c", 0.5, 0.5, 0.5], ["Al", "1d", 0, 0, 0.5], ["Al", "2g", 0, 0.5, 0.8751]], "relaxed_in": "r²SCAN", "starting_structure": "a calculated one from the Alexandria database"}, "ground_state": {"method": "r²SCAN", "program": "our DFT code", "energy_above_hull_meV_per_atom": 43, "magnetic_order": "none"}, "run_times": {"this_property": ["Our DFT code, r²SCAN single point with Bader charges (10 atoms, 384 k-points): 39 s on 4 vCPUs (AMD EPYC)."]}}